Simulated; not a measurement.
{"film": "amorphous In–Ga–Zn oxide (In:Ga:Zn = 1:3:2)", "defect": "one added H", "method": "Plane-wave PAW DFT in VASP 6.6.1, with the potentials In_d, Ga_d_GW, Zn, O and H, at 450 eV, in a periodic amorphous cell of about 72 metal atoms, made self-consistent at the one k-point (¼, ¼, ¼). Each run begins with a rough one in PBEsol, which in a charged cell gives a BRMIX warning, as it starts from neutral atoms. Every run is a single point at a structure that r²SCAN relaxed in our DFT code, in a cell that a learned potential had quenched. A defect's structure is a minimum from a search about one site. It needn't be the lowest there, nor its charge the stable one. The cell has one defect for about 100 O, and a uniform background cancels any charge. Its O are matched to the perfect film's by the least movement, which also names any vacant site, and a distance from the defect is from the nearest of that site and its H. r²SCAN and LAK are meta-GGAs, and HSE06 is a screened hybrid. A shift is a core electron's binding energy, as XPS sees it, less its element's mean in the perfect cell. An initial-state shift has no hole, and is that of the depth of r²SCAN's 1s level, for the metals too. A shift with the hole comes from the cost in total energy of taking an electron from one atom's O 1s, In 3d, Ga 2p or Zn 2p shell and out of the cell, while the valence electrons relax, without spin, and the atoms and the other core electrons are held. That cost less the 1s level's depth is set against its mean over eight O, or two atoms of that metal, drawn at random from the perfect cell, and the difference is added to the initial-state shift. A defect's cell is aligned with the perfect one on the levels of the half of the atoms that lie furthest from the defect. The atoms described are any hydroxyl's O, the nearest metal to any H on metal and, where electrons are trapped, the nearby metal or pair of metals whose spheres gain most s electrons in r²SCAN. Beside an H, those must also match the metals that hold the electrons in our DFT code. If that leaves no O or no metal, the most changed one is added, which is that within 4 Å whose 1s level the defect moves most, up or down. In, Ga and Zn count as bonded to O within 2.65, 2.35 and 2.5 Å, and to H within 2.45, 2.2 and 2.25, and H to O within 1.3.", "film's_making": "The film is modelled by 8 cubic, periodic and stoichiometric cells of 168 atoms, with no surface and no hydrogen of their own. A learned potential cooled each from a melt, at 10 K/ps from 1,900 to 700 K, at no pressure. r²SCAN relaxed the cells to zero pressure, though a cube keeps a shear stress of about 1 GPa, and aged them: it put a vacancy (neutral, and +2) or a proton at each O, or a hydride beside each metal atom, relaxed, undid that and relaxed again, and kept any form that was over 0.04 eV lower with no O–O or metal–metal bond. A wider search can still find lower ones. A sputtered or ALD film isn't made so, and its structure may differ.", "known_errors": "An initial-state shift can have the wrong sign beside a defect: in our first 450 or so defects, r²SCAN's hole added 0.4 to 1.0 eV at a hydroxyl, and took 0.3 to 1.0 eV from a metal with trapped electrons, 0.2 ± 0.1 from a hydride's metal and 0.1 ± 0.2 from an O beside a vacancy. Beside a charged defect that was alone, with no free carriers, the shifts would be roughly 0.2 eV higher for each positive charge and lower for each negative one, which can be 100% of them, and that isn't added. The few drawn atoms leave the zero of the shifts with a hole unsure by about 0.04 eV, or 8% of a shift of 0.5 eV. In five defects' cells, a cutoff of 600 eV or four k-points moved r²SCAN's shifts by at most 0.01 eV, or 2% of their mean size. Between gases, such shifts were within about 5% of those of PySCF with all electrons, though each metal had only two or three gases. No larger cell was tried, and no second code has repeated a film.", "lab_check": "Against hydroxyls' measured O 1s shifts in eight crystalline hydroxides and oxyhydroxides, r²SCAN's were 14% (0.16 eV) off on average, mostly too small, which passes our bar of 25%. LAK's and HSE06's were 12% off. In amorphous InGaZnO₄, ZnGa₂O₄ and ZnAl₂O₄, seven separations of O 1s from a metal's line, less the same in that metal's own oxide, were 92% (0.23 eV) off in r²SCAN, which misses that bar, though the sources themselves scatter by 0.1 to 0.3 eV. The shifts of metal–metal bonds in GaSe and InSe had the right sign and were 33% too small, but are too few for a test. No shift at a vacancy or a hydride was checked.", "series": "XPS shifts: added H atoms in amorphous In–Ga–Zn oxide (In:Ga:Zn = 1:3:2)", "cell": {"name": "cell 1, site 112", "atoms_with_no_defect": "In12 Ga36 Zn24 O96", "side_Å": 12.82, "film's_density_g/cm³": 5.48}, "charge": "+1", "hydrogen_is": "a hydroxyl", "atoms_within_4_Å_of_the_defect_or_described_below,_by_their_numbers_in_this_cell,_xyz_in_Å": "H 168: 0.00 0.00 0.00; O 74: -0.65 0.20 0.69; O 73: 2.08 0.69 0.83; O 123: -0.55 0.63 -2.23; Ga 47: -2.06 -1.00 0.68; O 147: 1.85 -1.02 -1.22; Zn 70: 0.54 1.03 2.23; Zn 64: 1.47 0.68 -2.24; Zn 53: -0.69 2.48 -1.39; Zn 61: -1.34 -1.21 -2.31; Ga 26: 2.77 -0.96 0.37; O 130: -2.32 -2.14 -0.78; O 101: -1.77 -2.15 2.06; O 112: 2.25 -2.03 1.74; O 135: 1.26 2.62 -2.00; O 155: -0.83 2.61 2.39; O 164: -2.50 2.62 -0.52; Ga 44: 1.64 -2.61 -2.05; O 76: -0.16 -2.81 -2.47; O 98: -3.66 -0.05 0.97; O 159: 0.52 -0.27 3.77; O 92: 0.10 -3.91 0.34", "about_this_form": ["The perfect film here is a lower form of the cell, to which the search for this defect led, though the drawn atoms are the first form's."], "atoms": [{"line": "O 1s of atom 74", "is": "a hydroxyl's O", "neighbours_(and_how_many_O_each_metal_has)": "Ga at 1.85 Å (4 O), Zn at 2.12 Å (5 O); H at 0.968 Å", "from_the_defect_Å": 0.97, "in_the_perfect_film": "Ga at 1.81 Å (4 O), Zn at 1.99 Å (5 O), Zn at 2.03 Å (4 O)", "moved_from_there_Å": 0.36, "initial-state_shift_in_r²SCAN_eV": 0.8, "of_which_the_change_from_the_perfect_film_eV": 1.16, "shift_with_the_hole_eV": {"r²SCAN": 1.59, "LAK": 1.72, "HSE06": 1.62}}, {"line": "Zn 2p of atom 53", "is": "the most changed metal within 4 Å", "neighbours": "O at 2.01, 2.04, 2.05, 2.19 and 2.33 Å; nearest metal Zn at 2.93 Å", "from_the_defect_Å": 2.93, "in_the_perfect_film": "O at 2.00, 2.03, 2.09 and 2.14 Å; nearest metal Zn at 2.78 Å", "moved_from_there_Å": 0.78, "initial-state_shift_in_r²SCAN_eV": 0.43, "of_which_the_change_from_the_perfect_film_eV": 0.26, "shift_with_the_hole_eV": {"r²SCAN": 0.5, "LAK": 0.56, "HSE06": 0.51}}], "other_atoms_within_4_Å": {"columns": "the atom (and its neighbours), its distance from the defect in Å, its initial-state shift in r²SCAN, and the change in that from the perfect film, in eV", "rows": ["O 73 (Ga2Zn) 2.35 -0.14 0.09", "O 123 (InZn3) 2.38 -0.15 0.18", "Ga 47 (4 O) 2.39 0.37 0.23", "O 147 (Ga2Zn) 2.44 0.28 0.18", "Zn 70 (5 O) 2.52 0.20 -0.02", "Zn 64 (4 O) 2.77 -0.12 0.11", "Zn 61 (4 O) 2.93 0.03 0.20", "Ga 26 (4 O) 2.95 0.12 0.12", "O 130 (InGaZn2) 3.25 0.77 0.13", "O 101 (GaZn3) 3.47 0.10 0.04", "O 112 (Ga2Zn) 3.50 -0.18 -0.01", "O 135 (InGaZn2) 3.53 -0.27 0.03", "O 155 (Ga2Zn) 3.64 0.11 0.09", "O 164 (InGa2Zn) 3.66 0.60 0.13", "Ga 44 (4 O) 3.71 0.06 0.06", "O 76 (InGaZn2) 3.75 0.27 0.01", "O 98 (Ga2Zn) 3.79 0.72 0.19", "O 159 (InGaZn) 3.82 0.13 -0.06", "O 92 (InGaZn) 3.93 -0.20 0.02"]}, "initial-state_shifts_in_r²SCAN_of_the_cell's_95_O_other_than_a_hydroxyl's": {"mean_change_from_the_perfect_film_of_the_13_within_4_Å_eV": 0.08, "greatest_eV": {"here": 0.93, "at_the_same_sites_in_the_perfect_film": 0.84}, "number_over_+0.8_eV": {"here": 3, "at_the_same_sites_in_the_perfect_film": 3}}, "rough_addition_to_the_shifts_beside_the_defect_if_it_were_alone,_with_no_background_or_free_carriers,_as_a_point_charge_in_the_film's_calculated_static_permittivity_eV": 0.23, "mean_seconds_for_one_hole_on_16_vCPUs,_with_the_last_two_starting_from_r²SCAN's_orbitals": {"the start in PBEsol": 310, "r²SCAN": 662, "LAK": 590, "HSE06": 3318}, "run_times": ["r²SCAN ground state, with core levels and field gradients, in VASP, 2 runs (168 to 169 atoms): 760 to 1,125 s each on 16 vCPUs (AMD EPYC, Intel Xeon).", "single points with a core hole in r²SCAN, then LAK, then HSE06, in VASP, 2 runs (169 atoms): 3,859 to 5,904 s each on 16 vCPUs (AMD EPYC, Intel Xeon).", "LAK ground state, with core levels and field gradients, in VASP (169 atoms): 600 s on 16 vCPUs (Intel Xeon).", "HSE06 ground state, with core levels and field gradients, in VASP (169 atoms): 3,540 s on 16 vCPUs (AMD EPYC)."]}